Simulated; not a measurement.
{"formula": "Na2InNpCl6", "space_group": "R3", "property": "magnetic ground state among collinear orders", "method": {"name": "r²SCAN+rVV10", "program": "dft", "known_error": "On compounds of Ce, Yb and the actinides in our tests, it told rightly whether a magnet has a net moment or is an antiferromagnet in 29 of 41, and gave moments to 30 of 43 that have no magnetic order."}, "notes": ["The moments are spins alone, and a site's is that within a sphere whose radius is about 0.4 of its atom's shortest bond.", "The values with spin–orbit coupling rest on a further run, with no atom moved and the spins started along c. All the others leave it out. A small change in an actinide's spin doesn't show that the coupling matters little.", "A partly filled 5f shell has several states in r²SCAN, and a calculation can end in one that is up to 0.1 eV per atom above the lowest, with another gap and another ranking of the magnetic orders.", "The moments on neptunium are the spins alone, without the orbital moment, which opposes the spin and is usually as large or larger. The real moments on neptunium, and their order, may be quite different, or they may vanish.", "r²SCAN puts the filled 5f levels of neptunium too high and the empty ones too low, so the real gap may be much wider than r²SCAN's, as it was by 1.5 to 2 eV in our tests of three dioxides."], "caution": "Some of these results are doubtful; see the notes after them.", "structure": {"cell": {"a": 7.145, "c": 19.14}, "sites": [["Na", "3a", 0, 0, 0], ["Na", "3a", 0, 0, 0.4862], ["In", "3a", 0, 0, 0.209], ["Np", "3a", 0, 0, 0.6853], ["Cl", "9b", 0.0146, 0.3466, 0.7529], ["Cl", "9b", 0.0189, 0.5977, 0.2549]], "relaxed_in": "r²SCAN+rVV10", "starting_structure": "a calculated one from the Alexandria database"}, "values": {"magnetic_order": "ferromagnetic", "kind_of_order_is_decided_in_this_method": false, "net_moment_μB_per_formula_unit": 4.0, "magnetisation_T": 0.17, "site_moments_μB": {"Np": 3.69}, "with_spin_orbit": {"sizes_of_spin_moments_μB": {"Np": 3.56}, "net_spin_moment_μB_per_formula_unit": 3.88}, "without_it_on_the_same_k_points": {"sizes_of_spin_moments_μB": {"Np": 3.69}, "net_spin_moment_μB_per_formula_unit": 4.0}, "list_of_orders": [{"order": "parallel spins", "energy_meV_per_magnetic_atom": 0}, {"order": "spins opposed in none of the Np–Np pairs at 7.14 Å and all at 7.60 Å", "energy_meV_per_magnetic_atom": 0.2}, {"order": "spins opposed in 2/3 of the Np–Np pairs at 7.14 Å and 2/3 at 7.60 Å", "energy_meV_per_magnetic_atom": 0.2}, {"order": "spins opposed in 2/3 of the Np–Np pairs at 7.14 Å and 1/3 at 7.60 Å", "energy_meV_per_magnetic_atom": 0.2}]}, "ground_state": {"method": "r²SCAN+rVV10", "program": "dft", "energy_above_hull_meV_per_atom": 69}, "notes_on_the_results": {"notes": ["By their coarse meshes of k-points, the list's energies can be several meV off.", "The magnetic order is undecided, since the lowest states are too close to rank with confidence. One of them has opposed spins and no net moment, and the values are for another. The spins lie 7.1 Å or more apart and hardly couple, so they would be paramagnetic at all but the lowest temperatures.", "This is the lowest state found from four collinear starts. The list's distances and energies, per Np, are from rougher runs with fewer k-points, on the structure relaxed from parallel spins. With the full k-points, and relaxed only where that promised a gain, the best other state lies 0.1 meV per Np higher."]}}